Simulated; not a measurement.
{"material": "monolayer ZrS₃ on TiSe₂", "family": "contacts to monolayer semiconductors", "design": {"channel": "ZrS3", "contact": "TiSe2", "face": null}, "system": "monolayer ZrS₃ on TiSe₂", "channel": "ZrS₃", "contact": "TiSe₂", "contact_structure": "1T", "contact_face": "(0001)", "method": "One unstrained sheet on a slab of the contact, relaxed in r²SCAN+rVV10 by our DFT code, with 0.1 eV of Gaussian smearing, from a structure that the learned potential PET-MAD had chosen and relaxed. The free sheet's HSE06 band edges, with spin–orbit shifts from r²SCAN in VASP, are placed by the electrostatic potential at the sheet's innermost atoms. The values are the cells' weighted mean.", "check_against_measurements": {"summary": "Against published spectra of 18 monolayers on clean conductors (such as those of Bruix et al.), hole barriers were 0.20 eV off (root mean square, and 0.64 at worst), and the change from one channel to another 0.13 eV off, while three monolayer transistors' electron barriers (Xing et al. and Liu et al.) were 0.16 to 0.63 eV under the calculated ones. The change from one contact to another is much less sure: in those spectra it was 0.23 eV off, no better than predicting no change (0.20), and in devices, mostly of thicker flakes that were calculated as one sheet, it was 0.34 eV off against 0.42, a gain that rests on one laboratory's series, with only 5 of 14 large calculated changes measured at half their size or more. One more measured contact gave no result, as its relaxation didn't settle. A later comparison, with one spectrum each of MoSSe, WSSe, PtTe₂, phosphorene, arsenene and PbI₂ (such as that of Sakano et al.), was worse: their hole barriers were 0.38 eV off (0.73 for phosphorene), and a change of channel 0.41 eV, against 0.73 for predicting none. Beyond those, only the dichalcogenides of Mo and W, PtSe₂, InSe and GaSe were compared. The other properties, the metallic compounds and most of the other contacts weren't.", "properties": {"electron barrier": {"bar": "missed, with an error of 0.23 eV in a change of contact in spectra, against 0.20 for predicting no change, though it met the bar in devices and, over all the spectra, for a change of channel", "least_change_taken_as_resolved": "0.45 eV"}, "hole barrier": {"bar": "missed, with an error of 0.23 eV in a change of contact in spectra, against 0.20 for predicting no change, though it met the bar in devices and, over all the spectra, for a change of channel", "least_change_taken_as_resolved": "0.45 eV"}}, "failed": {"a barrier's change between two contacts, against spectra": "an error in a change of 0.23 eV, against a bar of 0.40 and 0.20 for predicting no change, though it beat that against devices"}}, "limits": "This is an ideal, clean and static contact to an undoped sheet, unlike a metal that is evaporated straight onto one. The free sheet's edges are moved rigidly, which leaves out the contact's screening of the gap and the mixing of their states. Barriers read from transistors can be far lower. Only pure Fe, Co and Ni have spin, and no charge density wave is looked for, though a contact's free top layer can relax into one. The sheet can shift one thin slab's work function by up to about 0.3 eV.", "definitions": "The electron barrier is the sheet's conduction edge less the Fermi level, and the hole barrier the Fermi level less its valence edge. The spacing is between the two facing planes of atoms. The work of separation parts the two without letting either relax.", "free_sheet": {"structure": "ZrSe₃ type", "lattice_A": [3.635, 5.155], "ionisation_energy_eV": 6.634, "electron_affinity_eV": 4.61}, "values": {"electron_barrier_eV": 0.789, "hole_barrier_eV": 1.235, "work_function_of_slab_underside_eV": 5.495, "vacuum_level_change_on_adding_sheet_eV": -0.102, "rigid_work_of_separation_J_per_m2": 0.271, "spacing_between_outer_planes_A": 3.353}, "cells": [{"contact_thickness": "2 layers", "contact_strains": [0.0275, 0.0056], "area_A2": 112.42, "weight": 0.309, "values": {"electron_barrier_eV": 0.861, "hole_barrier_eV": 1.163, "work_function_of_slab_underside_eV": 5.555, "vacuum_level_change_on_adding_sheet_eV": -0.09, "rigid_work_of_separation_J_per_m2": 0.267, "spacing_between_outer_planes_A": 3.344}, "largest_force_eV_per_A": 0.028, "structure_from_learned_potential": {"cell_A": [[3.635, 5.155, 0.0], [-14.539, 10.31, 0.0], [0.0, 0.0, 32.452]], "symbols": ["Zr", "Zr", "S", "S", "S", "S", "S", "S", "Zr", "Zr", "S", "S", "S", "S", "S", "S", "Zr", "Zr", "S", "S", "S", "S", "S", "S", "Zr", "Zr", "S", "S", "S", "S", "S", "S", "Zr", "Zr", "S", "S", "S", "S", "S", "S", "Zr", "Zr", "S", "S", "S", "S", "S", "S", "Se", "Se", "Se", "Se", "Se", "Se", "Se", "Se", "Se", "Se", "Ti", "Ti", "Ti", "Ti", "Ti", "Ti", "Ti", "Ti", "Ti", "Ti", "Se", "Se", "Se", "Se", "Se", "Se", "Se", "Se", "Se", "Se", "Se", "Se", "Se", "Se", "Se", "Se", "Se", "Se", "Se", "Se", "Ti", "Ti", "Ti", "Ti", "Ti", "Ti", "Ti", "Ti", "Ti", "Ti", "Se", "Se", "Se", "Se", "Se", "Se", "Se", "Se", "Se", "Se"], "positions_A": [[-14.247, 17.437, 23.878], [-12.434, 20.016, 21.094], [-14.247, 18.996, 19.495], [-12.43, 18.467, 25.452], [-14.262, 21.062, 19.536], [-12.432, 21.558, 25.45], [-14.249, 20.013, 22.956], [-12.426, 22.592, 22.003], [-10.606, 12.284, 23.878], [-8.788, 14.862, 21.094], [-10.603, 13.842, 19.501], [-8.789, 13.314, 25.452], [-10.609, 15.909, 19.541], [-8.791, 16.405, 25.451], [-10.606, 14.861, 22.957], [-8.787, 17.44, 22.008], [-10.609, 17.438, 23.876], [-8.793, 20.017, 21.095], [-10.61, 18.968, 19.539], [-8.793, 18.469, 25.452], [-10.622, 21.036, 19.505], [-8.793, 21.559, 25.451], [-10.611, 20.015, 22.957], [-8.797, 22.593, 22.007], [-6.972, 12.284, 23.874], [-5.154, 14.865, 21.092], [-6.96, 13.827, 19.517], [-5.158, 13.313, 25.451], [-6.976, 15.894, 19.516], [-5.153, 16.405, 25.451], [-6.97, 14.862, 22.958], [-5.155, 17.441, 22.004], [-3.343, 7.127, 23.872], [-1.531, 9.704, 21.09], [-3.348, 8.67, 19.508], [-1.53, 8.157, 25.451], [-3.345, 10.737, 19.505], [-1.524, 11.249, 25.448], [-3.343, 9.705, 22.953], [-1.526, 12.284, 22.001], [-3.34, 12.283, 23.873], [-1.526, 14.863, 21.086], [-3.34, 13.833, 19.505], [-1.526, 13.312, 25.45], [-3.343, 15.9, 19.512], [-1.522, 16.405, 25.449], [-3.336, 14.861, 22.955], [-1.52, 17.44, 22.001], [0.39, 3.644, 16.023], [0.011, 0.04, 16.025], [-2.498, 5.703, 16.069], [-2.868, 2.093, 16.05], [-5.424, 7.764, 16.124], [-5.773, 4.156, 16.096], [-8.363, 9.835, 16.106], [-8.712, 6.225, 16.123], [-11.267, 11.903, 16.056], [-11.638, 8.289, 16.078], [-1.656, 3.774, 14.546], [1.612, 5.321, 14.526], [-4.556, 5.844, 14.602], [-1.285, 7.388, 14.571], [-7.47, 7.897, 14.624], [-4.197, 9.448, 14.627], [-10.388, 9.951, 14.586], [-7.113, 11.502, 14.609], [1.248, 1.706, 14.534], [-10.024, 13.56, 14.548], [-0.841, 1.918, 13.033], [2.438, 3.452, 13.034], [-3.759, 3.99, 13.07], [-0.486, 5.533, 13.046], [-6.66, 6.04, 13.113], [-3.394, 7.597, 13.096], [-9.554, 8.085, 13.102], [-6.289, 9.638, 13.115], [-12.458, 10.147, 13.052], [-9.187, 11.688, 13.076], [0.364, 3.608, 10.004], [0.0, 0.0, 10.004], [-2.544, 5.67, 10.004], [-2.908, 2.062, 10.004], [-5.452, 7.732, 10.004], [-5.815, 4.124, 10.004], [-8.36, 9.794, 10.004], [-8.723, 6.186, 10.004], [-11.267, 11.856, 10.004], [-11.631, 8.248, 10.004], [-1.696, 3.78, 8.499], [1.575, 5.327, 8.499], [-4.604, 5.842, 8.499], [-1.333, 7.388, 8.499], [-7.512, 7.904, 8.499], [-4.24, 9.45, 8.499], [-10.419, 9.966, 8.499], [-7.148, 11.512, 8.499], [1.212, 1.718, 8.499], [-10.056, 13.574, 8.499], [-0.848, 1.89, 7.0], [2.423, 3.436, 7.0], [-3.756, 3.952, 7.0], [-0.485, 5.498, 7.0], [-6.664, 6.014, 7.0], [-3.392, 7.56, 7.0], [-9.571, 8.076, 7.0], [-6.3, 9.622, 7.0], [-12.479, 10.138, 7.0], [-9.208, 11.684, 7.0]]}, "structure_after_dft": {"cell_A": [[3.635, 5.155, 0.0], [-14.539, 10.31, 0.0], [0.0, 0.0, 32.452]], "symbols": ["Zr", "Zr", "S", "S", "S", "S", "S", "S", "Zr", "Zr", "S", "S", "S", "S", "S", "S", "Zr", "Zr", "S", "S", "S", "S", "S", "S", "Zr", "Zr", "S", "S", "S", "S", "S", "S", "Zr", "Zr", "S", "S", "S", "S", "S", "S", "Zr", "Zr", "S", "S", "S", "S", "S", "S", "Se", "Se", "Se", "Se", "Se", "Se", "Se", "Se", "Se", "Se", "Ti", "Ti", "Ti", "Ti", "Ti", "Ti", "Ti", "Ti", "Ti", "Ti", "Se", "Se", "Se", "Se", "Se", "Se", "Se", "Se", "Se", "Se", "Se", "Se", "Se", "Se", "Se", "Se", "Se", "Se", "Se", "Se", "Ti", "Ti", "Ti", "Ti", "Ti", "Ti", "Ti", "Ti", "Ti", "Ti", "Se", "Se", "Se", "Se", "Se", "Se", "Se", "Se", "Se", "Se"], "positions_A": [[-14.246, 17.438, 23.796], [-12.433, 20.018, 21.029], [-14.249, 18.999, 19.438], [-12.426, 18.474, 25.361], [-14.26, 21.069, 19.488], [-12.429, 21.557, 25.363], [-14.247, 20.014, 22.898], [-12.426, 22.593, 21.922], [-10.609, 12.286, 23.796], [-8.787, 14.859, 21.028], [-10.608, 13.84, 19.437], [-8.791, 13.322, 25.366], [-10.601, 15.91, 19.48], [-8.795, 16.406, 25.361], [-10.609, 14.861, 22.895], [-8.786, 17.44, 21.923], [-10.61, 17.44, 23.788], [-8.792, 20.018, 21.026], [-10.614, 18.962, 19.493], [-8.796, 18.476, 25.361], [-10.616, 21.031, 19.43], [-8.79, 21.559, 25.361], [-10.61, 20.019, 22.895], [-8.799, 22.594, 21.922], [-6.973, 12.287, 23.796], [-5.151, 14.866, 21.037], [-6.955, 13.82, 19.474], [-5.157, 13.322, 25.366], [-6.967, 15.89, 19.456], [-5.157, 16.406, 25.365], [-6.974, 14.864, 22.901], [-5.157, 17.442, 21.926], [-3.342, 7.128, 23.791], [-1.53, 9.703, 21.03], [-3.35, 8.669, 19.457], [-1.526, 8.163, 25.363], [-3.334, 10.739, 19.449], [-1.522, 11.248, 25.363], [-3.344, 9.707, 22.898], [-1.527, 12.285, 21.925], [-3.34, 12.285, 23.796], [-1.524, 14.865, 21.025], [-3.346, 13.83, 19.461], [-1.521, 13.318, 25.365], [-3.341, 15.9, 19.457], [-1.523, 16.406, 25.367], [-3.335, 14.863, 22.902], [-1.521, 17.44, 21.926], [0.39, 3.649, 16.047], [0.027, 0.024, 16.048], [-2.487, 5.697, 16.108], [-2.837, 2.075, 16.07], [-5.417, 7.762, 16.184], [-5.739, 4.14, 16.147], [-8.372, 9.839, 16.163], [-8.693, 6.212, 16.185], [-11.279, 11.909, 16.086], [-11.629, 8.28, 16.122], [-1.618, 3.763, 14.558], [1.544, 5.382, 14.541], [-4.51, 5.842, 14.643], [-1.348, 7.454, 14.618], [-7.426, 7.895, 14.691], [-4.258, 9.521, 14.688], [-10.352, 9.944, 14.627], [-7.177, 11.574, 14.661], [1.283, 1.694, 14.556], [-10.092, 13.623, 14.57], [-0.844, 1.919, 13.055], [2.455, 3.435, 13.06], [-3.77, 3.999, 13.109], [-0.473, 5.527, 13.075], [-6.668, 6.046, 13.176], [-3.377, 7.59, 13.151], [-9.554, 8.08, 13.16], [-6.268, 9.622, 13.184], [-12.458, 10.142, 13.085], [-9.163, 11.666, 13.127], [0.364, 3.608, 10.074], [0.0, 0.0, 10.074], [-2.544, 5.67, 10.074], [-2.908, 2.062, 10.074], [-5.452, 7.732, 10.074], [-5.815, 4.124, 10.074], [-8.36, 9.794, 10.074], [-8.723, 6.186, 10.074], [-11.267, 11.856, 10.074], [-11.631, 8.248, 10.074], [-1.696, 3.78, 8.579], [1.575, 5.327, 8.579], [-4.604, 5.842, 8.579], [-1.333, 7.388, 8.579], [-7.512, 7.904, 8.579], [-4.24, 9.45, 8.579], [-10.419, 9.966, 8.579], [-7.148, 11.512, 8.579], [1.212, 1.718, 8.579], [-10.056, 13.574, 8.579], [-0.848, 1.89, 7.076], [2.423, 3.436, 7.076], [-3.756, 3.952, 7.076], [-0.485, 5.498, 7.076], [-6.664, 6.014, 7.076], [-3.392, 7.56, 7.076], [-9.571, 8.076, 7.076], [-6.3, 9.622, 7.076], [-12.479, 10.138, 7.076], [-9.208, 11.684, 7.076]]}}, {"contact_thickness": "2 layers", "contact_strains": [0.0282, -0.043], "area_A2": 149.89, "weight": 0.691, "values": {"electron_barrier_eV": 0.756, "hole_barrier_eV": 1.268, "work_function_of_slab_underside_eV": 5.468, "vacuum_level_change_on_adding_sheet_eV": -0.107, "rigid_work_of_separation_J_per_m2": 0.272, "spacing_between_outer_planes_A": 3.357}, "largest_force_eV_per_A": 0.009, "structure_from_learned_potential": {"cell_A": [[-10.904, -5.155, 0.0], [7.269, -10.31, 0.0], [0.0, 0.0, 32.622]], "symbols": ["Zr", "Zr", "S", "S", "S", "S", "S", "S", "Zr", "Zr", "S", "S", "S", "S", "S", "S", "Zr", "Zr", "S", "S", "S", "S", "S", "S", "Zr", "Zr", "S", "S", "S", "S", "S", "S", "Zr", "Zr", "S", "S", "S", "S", "S", "S", "Zr", "Zr", "S", "S", "S", "S", "S", "S", "Zr", "Zr", "S", "S", "S", "S", "S", "S", "Zr", "Zr", "S", "S", "S", "S", "S", "S", "Se", "Se", "Se", "Se", "Se", "Se", "Se", "Se", "Se", "Se", "Se", "Se", "Se", "Se", "Ti", "Ti", "Ti", "Ti", "Ti", "Ti", "Ti", "Ti", "Ti", "Ti", "Ti", "Ti", "Ti", "Ti", "Se", "Se", "Se", "Se", "Se", "Se", "Se", "Se", "Se", "Se", "Se", "Se", "Se", "Se", "Se", "Se", "Se", "Se", "Se", "Se", "Se", "Se", "Se", "Se", "Se", "Se", "Se", "Se", "Ti", "Ti", "Ti", "Ti", "Ti", "Ti", "Ti", "Ti", "Ti", "Ti", "Ti", "Ti", "Ti", "Ti", "Se", "Se", "Se", "Se", "Se", "Se", "Se", "Se", "Se", "Se", "Se", "Se", "Se", "Se"], "positions_A": [[-11.669, -11.582, 24.034], [-9.85, -9.001, 21.249], [-11.67, -10.022, 19.659], [-9.855, -10.552, 25.612], [-11.665, -7.954, 19.687], [-9.849, -7.462, 25.619], [-11.663, -9.004, 23.119], [-9.85, -6.426, 22.174], [-8.036, -16.736, 24.047], [-6.224, -14.162, 21.263], [-8.052, -15.204, 19.689], [-6.22, -15.706, 25.622], [-8.034, -13.138, 19.681], [-6.222, -12.614, 25.612], [-8.041, -14.161, 23.122], [-6.219, -11.582, 22.164], [-8.037, -11.581, 24.034], [-6.221, -9.004, 21.245], [-8.038, -10.03, 19.654], [-6.224, -10.551, 25.613], [-8.036, -7.963, 19.672], [-6.213, -7.462, 25.614], [-8.033, -9.005, 23.114], [-6.215, -6.427, 22.168], [-4.398, -16.736, 24.047], [-2.584, -14.16, 21.267], [-4.415, -15.198, 19.694], [-2.581, -15.708, 25.62], [-4.393, -13.132, 19.692], [-2.588, -12.614, 25.616], [-4.402, -14.16, 23.127], [-2.585, -11.582, 22.17], [-4.404, -11.581, 24.038], [-2.591, -9.006, 21.247], [-4.409, -10.04, 19.66], [-2.59, -10.55, 25.617], [-4.406, -7.973, 19.666], [-2.58, -7.461, 25.612], [-4.403, -9.006, 23.113], [-2.581, -6.427, 22.162], [-4.397, -6.428, 24.037], [-2.578, -3.846, 21.258], [-4.403, -4.872, 19.678], [-2.582, -5.398, 25.613], [-4.39, -2.805, 19.696], [-2.583, -2.306, 25.62], [-4.394, -3.849, 23.125], [-2.582, -1.272, 22.178], [-0.762, -16.737, 24.042], [1.055, -14.158, 21.266], [-0.774, -15.19, 19.692], [1.055, -15.708, 25.616], [-0.753, -13.123, 19.696], [1.048, -12.614, 25.62], [-0.763, -14.16, 23.128], [1.051, -11.582, 22.176], [-0.769, -11.581, 24.044], [1.042, -9.008, 21.255], [-0.78, -10.05, 19.674], [1.046, -10.55, 25.62], [-0.771, -7.982, 19.669], [1.05, -7.46, 25.61], [-0.772, -9.006, 23.116], [1.051, -6.427, 22.161], [-0.01, -0.149, 16.237], [-5.477, -2.723, 16.242], [-2.101, -3.094, 16.249], [1.277, -3.463, 16.25], [-7.541, -5.677, 16.235], [-4.169, -6.046, 16.236], [-0.794, -6.41, 16.235], [2.58, -6.77, 16.234], [-6.246, -8.985, 16.248], [-2.866, -9.35, 16.245], [0.511, -9.718, 16.243], [3.887, -10.086, 16.24], [-4.95, -12.29, 16.233], [-1.579, -12.66, 16.237], [-0.28, -2.233, 14.713], [-5.732, -4.807, 14.708], [-2.361, -5.175, 14.71], [1.013, -5.541, 14.706], [-7.81, -7.759, 14.71], [-4.435, -8.126, 14.706], [-1.058, -8.49, 14.705], [2.32, -8.854, 14.707], [-6.513, -11.062, 14.703], [-3.134, -11.429, 14.704], [0.242, -11.798, 14.708], [-3.652, -1.86, 14.713], [5.697, -9.221, 14.707], [-9.103, -4.436, 14.708], [-9.372, -6.478, 13.176], [-3.918, -3.895, 13.174], [-0.545, -4.263, 13.173], [2.831, -4.63, 13.169], [-5.997, -6.846, 13.175], [-2.62, -7.211, 13.173], [0.757, -7.578, 13.172], [4.133, -7.946, 13.171], [-4.696, -10.153, 13.167], [-1.32, -10.522, 13.169], [2.055, -10.892, 13.174], [-1.842, -0.953, 13.176], [-3.395, -13.469, 13.17], [-7.291, -3.528, 13.172], [0.0, 0.0, 10.074], [-5.452, -2.577, 10.074], [-2.077, -2.946, 10.074], [1.298, -3.314, 10.074], [-7.529, -5.523, 10.074], [-4.154, -5.891, 10.074], [-0.779, -6.259, 10.074], [2.596, -6.628, 10.074], [-6.231, -8.837, 10.074], [-2.856, -9.205, 10.074], [0.519, -9.573, 10.074], [3.894, -9.941, 10.074], [-4.933, -12.151, 10.074], [-1.558, -12.519, 10.074], [-0.26, -2.086, 8.537], [-5.712, -4.664, 8.537], [-2.337, -5.032, 8.537], [1.038, -5.4, 8.537], [-7.788, -7.61, 8.537], [-4.414, -7.978, 8.537], [-1.038, -8.346, 8.537], [2.337, -8.714, 8.537], [-6.49, -10.923, 8.537], [-3.115, -11.292, 8.537], [0.26, -11.66, 8.537], [-3.635, -1.718, 8.537], [5.712, -9.082, 8.537], [-9.087, -4.296, 8.537], [-9.346, -6.382, 7.0], [-3.894, -3.805, 7.0], [-0.519, -4.173, 7.0], [2.856, -4.541, 7.0], [-5.971, -6.75, 7.0], [-2.596, -7.118, 7.0], [0.779, -7.487, 7.0], [4.154, -7.855, 7.0], [-4.673, -10.064, 7.0], [-1.298, -10.432, 7.0], [2.077, -10.8, 7.0], [-1.817, -0.859, 7.0], [-3.375, -13.378, 7.0], [-7.269, -3.436, 7.0]]}, "structure_after_dft": {"cell_A": [[-10.904, -5.155, 0.0], [7.269, -10.31, 0.0], [0.0, 0.0, 32.622]], "symbols": ["Zr", "Zr", "S", "S", "S", "S", "S", "S", "Zr", "Zr", "S", "S", "S", "S", "S", "S", "Zr", "Zr", "S", "S", "S", "S", "S", "S", "Zr", "Zr", "S", "S", "S", "S", "S", "S", "Zr", "Zr", "S", "S", "S", "S", "S", "S", "Zr", "Zr", "S", "S", "S", "S", "S", "S", "Zr", "Zr", "S", "S", "S", "S", "S", "S", "Zr", "Zr", "S", "S", "S", "S", "S", "S", "Se", "Se", "Se", "Se", "Se", "Se", "Se", "Se", "Se", "Se", "Se", "Se", "Se", "Se", "Ti", "Ti", "Ti", "Ti", "Ti", "Ti", "Ti", "Ti", "Ti", "Ti", "Ti", "Ti", "Ti", "Ti", "Se", "Se", "Se", "Se", "Se", "Se", "Se", "Se", "Se", "Se", "Se", "Se", "Se", "Se", "Se", "Se", "Se", "Se", "Se", "Se", "Se", "Se", "Se", "Se", "Se", "Se", "Se", "Se", "Ti", "Ti", "Ti", "Ti", "Ti", "Ti", "Ti", "Ti", "Ti", "Ti", "Ti", "Ti", "Ti", "Ti", "Se", "Se", "Se", "Se", "Se", "Se", "Se", "Se", "Se", "Se", "Se", "Se", "Se", "Se"], "positions_A": [[-11.671, -11.584, 23.948], [-9.85, -9.003, 21.183], [-11.678, -10.022, 19.604], [-9.857, -10.547, 25.519], [-11.66, -7.952, 19.633], [-9.848, -7.468, 25.533], [-11.664, -9.006, 23.06], [-9.853, -6.429, 22.097], [-8.038, -16.737, 23.97], [-6.224, -14.163, 21.207], [-8.055, -15.21, 19.643], [-6.218, -15.704, 25.539], [-8.025, -13.141, 19.622], [-6.225, -12.614, 25.525], [-8.045, -14.161, 23.068], [-6.221, -11.582, 22.082], [-8.04, -11.582, 23.95], [-6.22, -9.005, 21.177], [-8.043, -10.03, 19.594], [-6.227, -10.544, 25.523], [-8.03, -7.96, 19.613], [-6.212, -7.468, 25.525], [-8.034, -9.006, 23.052], [-6.218, -6.429, 22.086], [-4.4, -16.739, 23.968], [-2.584, -14.161, 21.214], [-4.42, -15.203, 19.654], [-2.579, -15.707, 25.535], [-4.385, -13.134, 19.642], [-2.592, -12.614, 25.532], [-4.406, -14.16, 23.077], [-2.587, -11.582, 22.093], [-4.406, -11.58, 23.958], [-2.59, -9.008, 21.181], [-4.412, -10.043, 19.601], [-2.592, -10.543, 25.53], [-4.398, -7.973, 19.602], [-2.581, -7.466, 25.52], [-4.405, -9.006, 23.05], [-2.584, -6.429, 22.078], [-4.399, -6.43, 23.952], [-2.579, -3.847, 21.197], [-4.413, -4.87, 19.626], [-2.582, -5.396, 25.521], [-4.386, -2.8, 19.649], [-2.583, -2.31, 25.538], [-4.395, -3.85, 23.072], [-2.585, -1.273, 22.103], [-0.764, -16.74, 23.961], [1.055, -14.158, 21.21], [-0.783, -15.19, 19.647], [1.056, -15.708, 25.528], [-0.748, -13.121, 19.653], [1.046, -12.616, 25.538], [-0.765, -14.16, 23.078], [1.049, -11.582, 22.102], [-0.771, -11.581, 23.966], [1.043, -9.009, 21.193], [-0.782, -10.054, 19.622], [1.046, -10.545, 25.537], [-0.762, -7.984, 19.606], [1.048, -7.462, 25.519], [-0.775, -9.006, 23.057], [1.049, -6.428, 22.076], [0.019, -0.134, 16.264], [-5.451, -2.717, 16.27], [-2.076, -3.088, 16.275], [1.301, -3.454, 16.279], [-7.514, -5.662, 16.259], [-4.143, -6.031, 16.258], [-0.77, -6.394, 16.259], [2.603, -6.757, 16.259], [-6.223, -8.973, 16.28], [-2.842, -9.336, 16.279], [0.537, -9.702, 16.276], [3.914, -10.071, 16.27], [-4.927, -12.28, 16.261], [-1.554, -12.653, 16.265], [-0.258, -2.193, 14.741], [-5.709, -4.773, 14.723], [-2.339, -5.141, 14.724], [1.035, -5.506, 14.727], [-7.786, -7.718, 14.738], [-4.409, -8.086, 14.735], [-1.03, -8.451, 14.734], [2.348, -8.816, 14.732], [-6.492, -11.024, 14.731], [-3.114, -11.391, 14.737], [0.262, -11.759, 14.742], [-3.632, -1.821, 14.743], [5.723, -9.184, 14.729], [-9.078, -4.401, 14.725], [-9.347, -6.465, 13.206], [-3.892, -3.877, 13.2], [-0.518, -4.245, 13.2], [2.858, -4.614, 13.2], [-5.971, -6.834, 13.203], [-2.594, -7.2, 13.201], [0.782, -7.565, 13.201], [4.158, -7.93, 13.2], [-4.67, -10.138, 13.202], [-1.295, -10.507, 13.206], [2.079, -10.878, 13.209], [-1.817, -0.939, 13.209], [-3.371, -13.451, 13.2], [-7.266, -3.509, 13.2], [0.0, 0.0, 10.147], [-5.452, -2.577, 10.147], [-2.077, -2.946, 10.147], [1.298, -3.314, 10.147], [-7.529, -5.523, 10.147], [-4.154, -5.891, 10.147], [-0.779, -6.259, 10.147], [2.596, -6.628, 10.147], [-6.231, -8.837, 10.147], [-2.856, -9.205, 10.147], [0.519, -9.573, 10.147], [3.894, -9.941, 10.147], [-4.933, -12.151, 10.147], [-1.558, -12.519, 10.147], [-0.26, -2.086, 8.616], [-5.712, -4.664, 8.616], [-2.337, -5.032, 8.616], [1.038, -5.4, 8.616], [-7.788, -7.61, 8.616], [-4.414, -7.978, 8.616], [-1.038, -8.346, 8.616], [2.337, -8.714, 8.616], [-6.49, -10.923, 8.616], [-3.115, -11.292, 8.616], [0.26, -11.66, 8.616], [-3.635, -1.718, 8.616], [5.712, -9.082, 8.616], [-9.087, -4.296, 8.616], [-9.346, -6.382, 7.076], [-3.894, -3.805, 7.076], [-0.519, -4.173, 7.076], [2.856, -4.541, 7.076], [-5.971, -6.75, 7.076], [-2.596, -7.118, 7.076], [0.779, -7.487, 7.076], [4.154, -7.855, 7.076], [-4.673, -10.064, 7.076], [-1.298, -10.432, 7.076], [2.077, -10.8, 7.076], [-1.817, -0.859, 7.076], [-3.375, -13.378, 7.076], [-7.269, -3.436, 7.076]]}}], "notes_on_the_results": {"notes": ["in the first cell, the contact's top layer has distorted, by up to 0.10 Å, as in a charge density wave that fits this cell or by the sheet's pull, while the slab's bottom was held flat, so the barriers and the step in the vacuum level include any change that this makes in the contact"]}, "run_times": ["starting structure from the learned potential PET-MAD, 2 runs (108 to 148 atoms): 31 to 55 s each on 16 vCPUs (AMD EPYC, Intel Xeon).", "r²SCAN+rVV10 relaxation in our DFT code, 2 runs (108 to 148 atoms): 533 to 1,306 s each on 60 vCPUs (AMD EPYC).", "r²SCAN+rVV10 single point in our DFT code, 2 runs (108 to 148 atoms): 149 to 283 s each on 60 vCPUs (AMD EPYC).", "r²SCAN+rVV10 single points on the whole and its two parts in our DFT code, 2 runs (108 to 148 atoms): 107 to 183 s each on 60 vCPUs (AMD EPYC)."]}